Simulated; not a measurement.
{"material": "amorphous As₂₃Se₇₇", "nominal_atomic_percent": {"As": 23.0, "Se": 77.0}, "how_its_cells_were_made": "A learned potential (a NEP) cooled 6 melts of about 100 atoms (starting temperature 1200 K) at 0.7 K/ps, under 0.3 GPa, and another, PET-MAD, annealed them. VASP, in r²SCAN+rVV10 without spin, then relaxed each glass's atoms and volume at 0 K. The melts were cooled under a load, which was chosen to bring six trial glasses near their measured densities. So fast a quench leaves more disorder than a real glass has, and the composition may really crystallise or unmix.", "cells": 6, "density": {"method": "The volume that VASP's r²SCAN+rVV10 gave after the learned potential's quench.", "known_error": "It was about 4% under the measured density in 32 chalcogenide glasses and films.", "g_per_cm3": 4.33}, "thermal_conductivity": {"method": "Calculated by the harmonic theory of Allen and Feldman, in r²SCAN+rVV10 without spin, by our plane-wave PAW DFT code. That relaxed each cell's atoms again at its volume, to 0.003 eV/Å, and found its force constants by perturbation theory, at 300 eV and Γ. They were interpolated to 4×4×4 wavevectors, with the long-ranged forces of the Born charges. A mode's diffusivity sums its couplings to the others by the heat flux, and we gave that sum's delta function a Gaussian's standard deviation of 0.34 to 0.38 meV, which is four spacings of the lower half of the modes. The modes have Bose–Einstein statistics, and the structure is frozen at every temperature. Anharmonicity, the long free paths of sound waves, any electrons' heat and a film's interfaces are left out.", "known_error": "It usually reads low, and it failed its check on changes. For about 35 chalcogenide glasses and films at room temperature, it gave a median of about 0.75 of the measured value, and 0.6 to 1.15 for eight in ten. Most bulk selenides read about 0.7, as did Ge₂Sb₂Te₅, the best-measured film, while one laboratory's films and two Te-rich glasses mostly read high. It followed the changes among bulk Ge–Ga–Se glasses, but among like tellurides it did worse than assuming none. Other temperatures are unchecked, and many such glasses soften or crystallise below 600 K.", "numerical_tests": "In tests on about ten chalcogenide cells, another k-point moved the value at 300 K by up to 4%, and the recommended 500 eV by about 1% at most. Leaving out the Born charges' forces lowered it by 2 to 6%. VASP's force constants, with our own sum, gave 7% more in one cell. Twice the atoms moved GeSe₂'s by −1 ± 3%.", "cautions": ["Some of these results are doubtful; see the notes after them."], "at_300_k_w_per_m_k": 0.138, "its_standard_error_over_the_cells": 0.005, "by_cell_at_300_k_w_per_m_k": {"1": 0.123, "2": 0.139, "3": 0.126, "4": 0.142, "5": 0.158, "6": 0.141}, "thermal_diffusivity_at_300_k_mm2_per_s": 0.105, "by_temperature_w_per_m_k": {"100 K": 0.126, "150 K": 0.133, "200 K": 0.136, "250 K": 0.137, "300 K": 0.138, "400 K": 0.139, "500 K": 0.14, "600 K": 0.14}, "notes_on_the_results": {"cautions": ["In cells 4 and 5, some interpolated modes away from Γ are imaginary, and are left out."]}}, "minimum_thermal_conductivity": {"method": "Cahill and Pohl's formula, for comparison, with the speeds of sound from Voigt's averages of VASP's r²SCAN+rVV10 elastic constants. For those a learned potential proposed how the ions follow a strain.", "known_error": "It reads high. For about 35 chalcogenides, the value at 300 K was a median 1.3 times the measured one, and 1.1 to 2.1 for eight in ten. Such cells' Young's moduli average about 14% under the measured ones, so the speeds are probably a little low.", "longitudinal_and_transverse_speeds_km_per_s": [2.05, 1.07], "at_300_k_w_per_m_k": 0.24, "at_high_temperature_w_per_m_k": 0.24}, "thermodynamics": {"method": "Our harmonic sums over the same r²SCAN+rVV10 modes of our DFT code, at constant volume.", "known_error": "They weren't checked against measurements. They leave out anharmonicity, expansion, the glass transition and the configurational entropy.", "heat_capacity_j_per_g_k": {"100 K": 0.228, "150 K": 0.268, "200 K": 0.288, "250 K": 0.298, "300 K": 0.304, "400 K": 0.311, "500 K": 0.314, "600 K": 0.316}, "vibrational_entropy_at_300_k_j_per_k_and_mole_of_atoms": 43.3, "zero_point_energy_mev_per_atom": 25.2}, "vibrations": {"method": "Our sums over the same harmonic r²SCAN+rVV10 modes and Allen–Feldman diffusivities of our DFT code, with the cells pooled. A participation ratio is 1 where all atoms share a mode's energy equally.", "known_error": "They weren't checked against measurements. In four cells of various glasses, VASP's wavenumbers agreed within about 5 cm⁻¹ (root mean square). So small a cell describes the lowest band poorly, and overstates a localised mode's participation ratio.", "columns": ["per cent of the modes", "their mean diffusivity in mm²/s", "per cent of the conductivity at 300 K", "their mean participation ratio at Γ", "per cent of the infrared intensity at Γ, by the Born charges of every cell"], "by_wavenumber_per_cm": {"0 to 20": [3.7, 0.384, 14.3, 0.44, 0.2], "20 to 40": [10.8, 0.239, 25.8, 0.49, 1.0], "40 to 60": [11.6, 0.175, 20.3, 0.48, 1.9], "60 to 80": [10.8, 0.131, 14.0, 0.45, 3.0], "80 to 100": [9.2, 0.1, 9.1, 0.4, 3.7], "100 to 120": [8.7, 0.071, 6.0, 0.33, 3.5], "120 to 140": [6.3, 0.037, 2.2, 0.24, 3.3], "140 to 160": [1.7, 0.008, 0.1, 0.08, 0.5], "160 to 180": [0.3, 0.018, 0.1, 0.05, 2.2], "180 to 200": [1.0, 0.012, 0.1, 0.05, 8.3], "200 to 220": [5.8, 0.025, 1.4, 0.14, 28.0], "220 to 240": [9.9, 0.032, 2.9, 0.22, 22.2], "240 to 260": [9.5, 0.025, 2.1, 0.2, 12.6], "260 to 280": [9.2, 0.019, 1.5, 0.16, 8.5], "280 to 300": [1.3, 0.005, 0.1, 0.05, 1.0], "300 to 320": [0.1, 0.0, 0.0, 0.02, 0.3]}}, "dielectric_response": {"method": "Perturbation theory in r²SCAN+rVV10 by our DFT code, on one shifted k-point, with the ions' part from the harmonic modes at Γ. One soft mode can dominate that part in a cell, so these are medians over every cell.", "known_error": "These weren't checked against measurements, and defect levels in a quenched cell's gap can inflate them. In 99 chalcogenide cells the electronic constant was a median 6% above that of a method in VASP, and the static one 9%. In cell 6, the program warned that the k-points may be too few for this response.", "electronic_dielectric_constant": 7.9, "static_dielectric_constant": 9.88, "mean_born_charges_e": {"As": 1.61, "Se": -0.48}}, "run_times": ["r²SCAN+rVV10 relaxation, perturbation theory with a field and Allen–Feldman sums in our DFT code, 6 runs (97 to 103 atoms): 673 to 1,334 s each on 16 vCPUs (AMD EPYC)."]}